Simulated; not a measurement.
{"material": "Ag(001) on B-ended TiB₂(0001) (aluminium diboride structure)", "family": "metal films on borides", "design": {"metal": "Ag(001)", "substrate": "TiB2(0001):B"}, "interface": "Ag(001) on B-ended TiB₂(0001) (aluminium diboride structure)", "metal_structure": "fcc", "model": "A clean film on a clean face, at 0 K. It is strained to a common cell with at least six of its atoms to a layer, and never to a smaller one or a multiple of that, even where the two lattices match, so it usually meets the face at many different sites. The work of adhesion is the work to part them, or twice the metal's surface energy if that is less. The contact angle follows from it by the Young–Dupré equation.", "method": "r²SCAN+rVV10 with PAW at 450 eV, in the DFT code. The learned potential PET-MAD searched for the face's reconstruction and the film's placing, and DFT relaxed the lowest that it found, with the ceramic's lower half held and the film's outer layers rigid. There is no dipole correction. Each material's crystal and surface energy, and an insulator's band edges, were calculated once beforehand, and aren't among this design's timed runs.", "check_against_measurements": {"summary": "The work of adhesion was compared with published wetting, mostly read at second hand (Samsonov 1973, Passerone 2006 and 2007, and others). Nearly all is of liquid drops, whose works were divided by 0.78, the median ratio of the liquids' measured tensions to the calculated surface energies. On 18 pairs, changes were 1.21 J/m² off, against 1.36 for predicting none. All 18 were calculated to wet fully, though 13 were measured at over 90°, perhaps on oxidised faces. Each value is then twice the metal's surface energy, whatever the substrate. With one disputed pair, Cu on TiB₂, the method is no better than predicting no change. The height is unchecked. Those pairs are all on TiB₂, ZrB₂ and HfB₂, so the other borides are unchecked, as are films of Sb, Bi and compounds.", "properties": {"work of adhesion": {"bar": "missed, with an error in a change of 1.21 J/m² where at most 0.45 was allowed, and 55% of signs right where 80% were needed", "least_change_taken_as_resolved": "1.3 J/m²"}}}, "work_of_adhesion_J_per_m2": 2.59, "work_to_part_J_per_m2": 2.87, "work_to_part_before_sides_relax_J_per_m2": 2.94, "work_to_part_by_PET_MAD_J_per_m2": 1.96, "given_back_as_sides_relax_J_per_m2": {"film": 0.02, "ceramic": 0.05}, "contact_angle_degrees": 0, "metal_surface_energy_J_per_m2": 1.29, "ceramic_surface_energy_mean_of_both_faces_J_per_m2": 4.68, "first_layer_above_highest_ceramic_atom_angstrom": 2.1, "first_layer_to_nearest_ceramic_atom": {"Ag–Ti": {"least_angstrom": 3.56, "mean_angstrom": 3.84, "film_atoms": 11, "film_atoms_near_the_least": 6, "near_means_within_angstrom": 0.35}, "Ag–B": {"least_angstrom": 2.26, "mean_angstrom": 2.34, "film_atoms": 11, "film_atoms_near_the_least": 11, "near_means_within_angstrom": 0.35}}, "in_the_top_angstrom_of_a_cell_of_the_bare_face": "2 B", "area_angstrom2": 94.9, "film_principal_strains": [0.0489, -0.0091], "angle_as_laid_between_film_shortest_in_plane_bond_and_face_shortest_repeat_degrees": 13.9, "k_mesh": [3, 3, 1], "structure_relaxed_by_PET_MAD": {"cell_angstrom": [[-9.068, 0.0, 0.0], [3.023, -10.47, 0.0], [0.0, 0.0, 27.217]], "elements": ["Ti", "Ti", "Ti", "Ti", "Ti", "Ti", "Ti", "Ti", "Ti", "Ti", "Ti", "Ti", "B", "B", "B", "B", "B", "B", "B", "B", "B", "B", "B", "B", "B", "B", "B", "B", "B", "B", "B", "B", "B", "B", "B", "B", "Ti", "Ti", "Ti", "Ti", "Ti", "Ti", "Ti", "Ti", "Ti", "Ti", "Ti", "Ti", "B", "B", "B", "B", "B", "B", "B", "B", "B", "B", "B", "B", "B", "B", "B", "B", "B", "B", "B", "B", "B", "B", "B", "B", "Ti", "Ti", "Ti", "Ti", "Ti", "Ti", "Ti", "Ti", "Ti", "Ti", "Ti", "Ti", "B", "B", "B", "B", "B", "B", "B", "B", "B", "B", "B", "B", "B", "B", "B", "B", "B", "B", "B", "B", "B", "B", "B", "B", "Ag", "Ag", "Ag", "Ag", "Ag", "Ag", "Ag", "Ag", "Ag", "Ag", "Ag", "Ag", "Ag", "Ag", "Ag", "Ag", "Ag", "Ag", "Ag", "Ag", "Ag", "Ag", "Ag", "Ag", "Ag", "Ag", "Ag", "Ag", "Ag", "Ag", "Ag", "Ag", "Ag", "Ag", "Ag", "Ag", "Ag", "Ag", "Ag", "Ag", "Ag", "Ag", "Ag", "Ag"], "positions_angstrom": [[-4.534, -7.853, 5.5], [-6.045, -5.235, 5.5], [-7.556, -2.617, 5.5], [-1.511, -7.853, 5.5], [-3.022, -5.235, 5.5], [-4.534, -2.617, 5.5], [-3.022, -10.47, 5.5], [1.512, -7.853, 5.5], [0.0, -5.235, 5.5], [-1.511, -2.617, 5.5], [0.0, -10.47, 5.5], [-6.045, -10.47, 5.5], [-4.534, -6.108, 7.03], [-6.045, -3.49, 7.03], [-7.556, -0.872, 7.03], [-1.511, -6.108, 7.03], [-3.022, -3.49, 7.03], [-4.534, -0.872, 7.03], [-3.022, -8.725, 7.03], [1.511, -6.108, 7.03], [0.0, -3.49, 7.03], [-1.511, -0.872, 7.03], [0.0, -8.725, 7.03], [-6.045, -8.725, 7.03], [-3.022, -6.98, 7.03], [-4.534, -4.363, 7.03], [-6.045, -1.745, 7.03], [0.0, -6.98, 7.03], [-1.511, -4.363, 7.03], [-3.022, -1.745, 7.03], [-1.511, -9.598, 7.03], [-6.045, -6.98, 7.03], [-7.556, -4.363, 7.03], [0.0, -1.745, 7.03], [1.511, -9.598, 7.03], [-4.534, -9.598, 7.03], [-4.534, -7.853, 8.648], [-6.045, -5.235, 8.648], [-7.556, -2.618, 8.648], [-1.511, -7.853, 8.648], [-3.022, -5.235, 8.648], [-4.534, -2.618, 8.648], [-6.045, 0.0, 8.648], [1.511, -7.853, 8.648], [-0.0, -5.235, 8.648], [-1.511, -2.618, 8.648], [-3.022, 0.0, 8.648], [0.0, 0.0, 8.648], [-4.535, -6.109, 10.264], [-6.044, -3.49, 10.264], [-7.552, -0.874, 10.261], [-1.512, -6.108, 10.261], [-3.023, -3.491, 10.264], [-4.531, -0.873, 10.261], [-3.02, -8.726, 10.261], [1.512, -6.108, 10.261], [0.0, -3.49, 10.262], [-1.509, -0.874, 10.261], [0.002, -8.726, 10.258], [-6.043, -8.727, 10.262], [-3.024, -6.98, 10.261], [-4.534, -4.363, 10.261], [-6.042, -1.745, 10.264], [0.0, -6.98, 10.261], [-1.513, -4.362, 10.26], [-3.022, -1.746, 10.263], [-1.508, -9.597, 10.263], [-6.045, -6.981, 10.258], [-7.556, -4.362, 10.261], [0.002, -1.746, 10.261], [1.513, -9.598, 10.259], [-4.531, -9.598, 10.261], [-4.532, -7.865, 11.892], [-6.055, -5.231, 11.894], [-7.551, -2.613, 11.9], [-1.512, -7.841, 11.89], [-3.032, -5.242, 11.901], [-4.532, -2.619, 11.9], [-6.032, 0.006, 11.899], [1.512, -7.855, 11.895], [-0.008, -5.224, 11.89], [-1.512, -2.623, 11.898], [-3.01, -0.008, 11.892], [0.012, -0.012, 11.89], [-4.55, -6.119, 13.455], [-6.043, -3.498, 13.475], [-7.55, -0.87, 13.427], [-1.504, -6.109, 13.457], [-3.027, -3.497, 13.452], [-4.524, -0.866, 13.414], [-3.016, -8.724, 13.446], [1.513, -6.122, 13.442], [0.005, -3.492, 13.443], [-1.506, -0.86, 13.451], [0.003, -8.725, 13.393], [-6.051, -8.722, 13.458], [-3.023, -6.985, 13.45], [-4.54, -4.371, 13.418], [-6.035, -1.739, 13.457], [0.007, -6.989, 13.45], [-1.512, -4.368, 13.43], [-3.022, -1.74, 13.476], [-1.492, -9.589, 13.455], [-6.046, -6.985, 13.391], [-7.558, -4.378, 13.451], [0.001, -1.746, 13.442], [1.509, -9.588, 13.436], [-4.535, -9.6, 13.46], [-2.78, -17.395, 15.651], [-6.632, -9.755, 15.601], [-3.865, -10.718, 15.584], [-4.704, -13.608, 15.527], [-5.533, -16.48, 15.6], [-6.372, -19.313, 15.649], [-7.464, -12.623, 15.513], [-8.302, -15.515, 15.569], [-0.042, -18.353, 15.654], [-10.201, -11.691, 15.651], [-1.975, -14.55, 15.653], [-0.995, -16.44, 17.65], [-1.833, -19.327, 17.65], [-2.107, -9.794, 17.654], [-2.949, -12.644, 17.629], [-3.774, -15.49, 17.646], [-4.576, -18.355, 17.658], [-5.678, -11.71, 17.603], [-6.501, -14.528, 17.6], [-7.317, -17.378, 17.647], [-8.4, -10.748, 17.645], [-9.221, -13.593, 17.625], [-2.789, -17.404, 19.679], [-6.636, -9.789, 19.679], [-3.888, -10.74, 19.679], [-4.712, -13.596, 19.679], [-5.537, -16.452, 19.679], [-6.361, -19.307, 19.679], [-7.46, -12.644, 19.679], [-8.285, -15.5, 19.679], [-0.041, -18.355, 19.679], [-10.208, -11.692, 19.679], [-1.965, -14.548, 19.679], [-1.003, -16.452, 21.717], [-1.827, -19.307, 21.717], [-2.102, -9.789, 21.717], [-2.926, -12.644, 21.717], [-3.751, -15.5, 21.717], [-4.575, -18.355, 21.717], [-5.674, -11.692, 21.717], [-6.498, -14.548, 21.717], [-7.323, -17.404, 21.717], [-8.422, -10.74, 21.717], [-9.246, -13.596, 21.717]]}, "structure_relaxed_by_DFT": {"cell_angstrom": [[-9.068, 0.0, 0.0], [3.023, -10.47, 0.0], [0.0, 0.0, 27.217]], "elements": ["Ti", "Ti", "Ti", "Ti", "Ti", "Ti", "Ti", "Ti", "Ti", "Ti", "Ti", "Ti", "B", "B", "B", "B", "B", "B", "B", "B", "B", "B", "B", "B", "B", "B", "B", "B", "B", "B", "B", "B", "B", "B", "B", "B", "Ti", "Ti", "Ti", "Ti", "Ti", "Ti", "Ti", "Ti", "Ti", "Ti", "Ti", "Ti", "B", "B", "B", "B", "B", "B", "B", "B", "B", "B", "B", "B", "B", "B", "B", "B", "B", "B", "B", "B", "B", "B", "B", "B", "Ti", "Ti", "Ti", "Ti", "Ti", "Ti", "Ti", "Ti", "Ti", "Ti", "Ti", "Ti", "B", "B", "B", "B", "B", "B", "B", "B", "B", "B", "B", "B", "B", "B", "B", "B", "B", "B", "B", "B", "B", "B", "B", "B", "Ag", "Ag", "Ag", "Ag", "Ag", "Ag", "Ag", "Ag", "Ag", "Ag", "Ag", "Ag", "Ag", "Ag", "Ag", "Ag", "Ag", "Ag", "Ag", "Ag", "Ag", "Ag", "Ag", "Ag", "Ag", "Ag", "Ag", "Ag", "Ag", "Ag", "Ag", "Ag", "Ag", "Ag", "Ag", "Ag", "Ag", "Ag", "Ag", "Ag", "Ag", "Ag", "Ag", "Ag"], "positions_angstrom": [[-4.534, -7.853, 5.5], [-6.045, -5.235, 5.5], [-7.556, -2.617, 5.5], [-1.511, -7.853, 5.5], [-3.022, -5.235, 5.5], [-4.534, -2.617, 5.5], [-3.022, -10.47, 5.5], [1.512, -7.853, 5.5], [0.0, -5.235, 5.5], [-1.511, -2.617, 5.5], [0.0, -10.47, 5.5], [-6.045, -10.47, 5.5], [-4.534, -6.108, 7.03], [-6.045, -3.49, 7.03], [-7.556, -0.872, 7.03], [-1.511, -6.108, 7.03], [-3.022, -3.49, 7.03], [-4.534, -0.872, 7.03], [-3.022, -8.725, 7.03], [1.511, -6.108, 7.03], [0.0, -3.49, 7.03], [-1.511, -0.872, 7.03], [0.0, -8.725, 7.03], [-6.045, -8.725, 7.03], [-3.022, -6.98, 7.03], [-4.534, -4.363, 7.03], [-6.045, -1.745, 7.03], [0.0, -6.98, 7.03], [-1.511, -4.363, 7.03], [-3.022, -1.745, 7.03], [-1.511, -9.598, 7.03], [-6.045, -6.98, 7.03], [-7.556, -4.363, 7.03], [0.0, -1.745, 7.03], [1.511, -9.598, 7.03], [-4.534, -9.598, 7.03], [-4.534, -7.853, 8.648], [-6.045, -5.235, 8.648], [-7.556, -2.618, 8.648], [-1.511, -7.853, 8.648], [-3.022, -5.235, 8.648], [-4.534, -2.618, 8.648], [-6.045, 0.0, 8.648], [1.511, -7.853, 8.648], [0.0, -5.235, 8.648], [-1.511, -2.618, 8.648], [-3.022, 0.0, 8.648], [0.0, 0.0, 8.648], [-4.534, -6.108, 10.258], [-6.045, -3.49, 10.256], [-7.555, -0.873, 10.255], [-1.512, -6.107, 10.255], [-3.023, -3.49, 10.258], [-4.533, -0.874, 10.255], [-3.022, -8.725, 10.255], [1.511, -6.107, 10.254], [-0.0, -3.49, 10.255], [-1.51, -0.874, 10.254], [0.0, -8.725, 10.253], [-6.044, -8.727, 10.254], [-3.023, -6.98, 10.255], [-4.534, -4.362, 10.256], [-6.044, -1.745, 10.259], [-0.001, -6.979, 10.254], [-1.512, -4.362, 10.255], [-3.023, -1.746, 10.256], [-1.511, -9.598, 10.258], [-6.045, -6.981, 10.253], [-7.557, -4.361, 10.254], [0.0, -1.746, 10.256], [1.512, -9.599, 10.254], [-4.533, -9.599, 10.256], [-4.531, -7.858, 11.873], [-6.049, -5.23, 11.87], [-7.555, -2.617, 11.874], [-1.514, -7.847, 11.871], [-3.025, -5.237, 11.875], [-4.534, -2.618, 11.881], [-6.042, 0.002, 11.875], [1.511, -7.853, 11.864], [-0.004, -5.23, 11.869], [-1.512, -2.618, 11.874], [-3.018, -0.007, 11.869], [0.004, -0.004, 11.87], [-4.545, -6.113, 13.43], [-6.042, -3.497, 13.444], [-7.56, -0.872, 13.407], [-1.503, -6.11, 13.429], [-3.022, -3.494, 13.434], [-4.534, -0.864, 13.4], [-3.022, -8.726, 13.423], [1.518, -6.12, 13.408], [0.003, -3.491, 13.412], [-1.512, -0.858, 13.425], [0.002, -8.724, 13.367], [-6.053, -8.716, 13.425], [-3.021, -6.981, 13.427], [-4.532, -4.37, 13.404], [-6.043, -1.739, 13.437], [0.008, -6.992, 13.417], [-1.507, -4.364, 13.408], [-3.027, -1.737, 13.442], [-1.499, -9.592, 13.426], [-6.047, -6.982, 13.368], [-7.555, -4.378, 13.423], [-0.003, -1.745, 13.415], [1.503, -9.586, 13.403], [-4.539, -9.597, 13.432], [-2.797, -17.413, 15.613], [-6.607, -9.823, 15.528], [-3.798, -10.682, 15.525], [-4.685, -13.502, 15.431], [-5.561, -16.411, 15.526], [-6.365, -19.305, 15.606], [-7.48, -12.723, 15.416], [-8.375, -15.549, 15.502], [-0.046, -18.351, 15.615], [-10.174, -11.708, 15.62], [-2.008, -14.551, 15.622], [-1.013, -16.449, 17.57], [-1.839, -19.34, 17.556], [-2.09, -9.787, 17.573], [-2.948, -12.639, 17.548], [-3.795, -15.485, 17.548], [-4.58, -18.357, 17.549], [-5.675, -11.717, 17.491], [-6.502, -14.523, 17.486], [-7.313, -17.366, 17.551], [-8.382, -10.758, 17.543], [-9.222, -13.604, 17.542], [-2.789, -17.402, 19.529], [-6.636, -9.788, 19.529], [-3.888, -10.74, 19.529], [-4.712, -13.595, 19.529], [-5.537, -16.451, 19.529], [-6.361, -19.306, 19.529], [-7.46, -12.643, 19.529], [-8.285, -15.499, 19.529], [-0.041, -18.354, 19.529], [-10.208, -11.691, 19.529], [-1.965, -14.547, 19.529], [-1.003, -16.451, 21.567], [-1.827, -19.306, 21.567], [-2.102, -9.788, 21.567], [-2.926, -12.643, 21.567], [-3.751, -15.499, 21.567], [-4.575, -18.354, 21.567], [-5.674, -11.691, 21.567], [-6.498, -14.547, 21.567], [-7.323, -17.402, 21.567], [-8.422, -10.74, 21.567], [-9.246, -13.595, 21.567]]}, "work_of_adhesion_is_capped": "The calculated work to part is larger than the metal's own work of cohesion, so the work of adhesion is the latter. The work to part is the interface's, and a margin of under about 0.1 J/m² doesn't settle which would break first.", "run_times": ["search of a film's placings with PET-MAD (152 atoms): 47 s on 16 vCPUs (AMD EPYC).", "r²SCAN+rVV10 relaxation of a slab, 5 runs (44 to 152 atoms): 41 to 272 s each on 16 vCPUs (AMD EPYC, Intel Xeon)."]}